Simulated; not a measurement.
{"formula": "ErAl3C3", "space_group": "P6_3/mmc", "property": "electric field gradients and quadrupole couplings", "method": {"name": "r²SCAN", "program": "our DFT code", "known_error": "In our tests on 74 crystals, 83 quadrupole couplings of various elements lay typically 10% from the measured ones, and within 25% four times in five, though small ones can be far off."}, "notes": ["The gradients are for atoms at rest. Vzz is the tensor's principal value of largest size. A coupling is the size of eQVzz/h, for the isotope's tabulated quadrupole moment Q (Stone, IAEA, INDC(NDS)-0833, 2021). A site's number counts its element's sites in the structure's order.", "Any hyperfine field from the 4f moments of Er is left out.", "The remaining notes are on the crystal's structure and ground state.", "Er is calculated as trivalent, with its 4f electrons held in the core, so their moment and levels are left out. Its PAW file is pslibrary's, regenerated with an added f projector that was set by agreement with VASP."], "caution": "The crystal's structure or ground state is in some doubt; see the notes after the results.", "values": {"sites": {"Er": {"Vzz_1e21_V_per_m2": null}, "Al1": {"Vzz_1e21_V_per_m2": 6.75, "asymmetry": 0.0, "Vzz_axis": "along c", "isotope": "27Al", "quadrupole_coupling_size_MHz": 23.9, "highest_NQR_line_MHz": 7.18}, "Al2": {"Vzz_1e21_V_per_m2": -0.74, "asymmetry": 0.0, "Vzz_axis": "along c (towards a neighbouring C)", "isotope": "27Al", "quadrupole_coupling_size_MHz": 2.62, "highest_NQR_line_MHz": 0.786}, "C1": {"Vzz_1e21_V_per_m2": 0.75, "asymmetry": 0.0}, "C2": {"Vzz_1e21_V_per_m2": 0.084, "asymmetry": 0.0}}}, "structure": {"cell": {"a": 3.405, "c": 17.172}, "sites": [["Er", "2a", 0, 0, 0], ["Al", "2c", "1/3", "2/3", 0.25], ["Al", "4f", "1/3", "2/3", 0.6333], ["C", "2d", "1/3", "2/3", 0.75], ["C", "4f", "1/3", "2/3", 0.092]], "relaxed_in": "r²SCAN", "starting_structure": "a calculated one from the Materials Project"}, "ground_state": {"method": "r²SCAN", "program": "our DFT code", "energy_above_hull_meV_per_atom": 0, "magnetic_order_without_4f_moments": "none"}, "notes_on_the_results": {"notes": ["In 10²¹ V/m², Vzz comes out as −4.03 (asymmetry 0.00) at Er. That isn't given as a value, since the 4f electrons are frozen as a round shell, which leaves out their own gradient.", "By Löwdin's projections, Al1's p orbital along the axis of Vzz holds 0.43 electrons, and the two across it 0.52 each on average; Al2's p orbital along the axis of Vzz holds 0.56 electrons, and the two across it 0.54 each on average. These counts move charge from anions to cations, so they compare only between sites with like neighbours, and to about 0.03 electron. In our tests an imbalance of under 0.2 electron followed the gradient poorly.", "The remaining notes are on the crystal's structure and ground state.", "In r²SCAN, a gap as narrow as this crystal's is often half the real one, or less."]}, "run_times": {"this_property": ["Our DFT code, r²SCAN single point with electric field gradients (14 atoms, 363 k-points): 7 s on 4 vCPUs (AMD EPYC).", "Our DFT code, r²SCAN single point (14 atoms, 363 k-points): 8 s on 4 vCPUs (AMD EPYC).", "Together these used 60 vCPU-seconds."]}}